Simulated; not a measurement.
{"formula": "NaMg(SO4)F·2H2O", "space_group": "P2_1/m", "property": "orbital make-up of the electronic states", "method": {"name": "r²SCAN, with Löwdin's projections of the states", "program": "our DFT code", "known_error": "In our tests on 61 crystals, our DFT code and VASP agreed within 0.05 eV on a centre and 1 point on a share nine times in ten, but another choice of orbitals often changes a share by 10 to 60% of itself, and typically moves a centre by 0.1 eV, or by 0.3 for an early metal's d and 0.7 for a metal's p."}, "notes": ["Our DFT code projects the states on free atoms' orbitals, made orthogonal by Löwdin's method, and our own script averages over energy, so counts and shares are approximate.", "A shell's centre is the mean energy of the middle 80% of its filled states, over all its element's atoms, and its marks are the means around their 10% and 90% points. Its count includes its share of the bonds, so a formally empty shell has one too.", "What a shell has below the lowest energy that is counted, as in the 2s bands of N, O and F, is left out, so its count can be short.", "Energies are from the valence-band top, and states are counted down to −12 eV. A shell may have gaps between its marks, so its centre is a mean and needn't be a level. Weight in a distant band can pull a mark far out, and the centre too.", "The shares of the highest filled and the lowest empty state are means over any states that are degenerate with them. Those within 0.3 eV can differ, since a flatter band nearby can outweigh that state.", "The remaining notes are on the crystal's structure and ground state.", "The gap in r²SCAN is typically 20 to 30% too narrow, by our tests."], "caution": "Some of these results are doubtful; see the notes after them.", "values": {"filled_shells": {"H 1s": {"electrons_per_atom": 0.4, "centre_eV": -7.09, "lower_mark_eV": -8.3, "upper_mark_eV": -4.2}, "S 3p": {"electrons_per_atom": 1.2, "centre_eV": -5.87, "lower_mark_eV": -6.6, "upper_mark_eV": -3.7}, "O 2p": {"electrons_per_atom": 5.0, "centre_eV": -3.12, "lower_mark_eV": -7.1, "upper_mark_eV": -0.4}, "F 2p": {"electrons_per_atom": 5.9, "centre_eV": -2.85, "lower_mark_eV": -3.8, "upper_mark_eV": -2.0}}, "shares_within_0.3_eV_of_the_valence_band_top_percent": {"O 2p": 99, "the rest": 1}, "shares_within_0.3_eV_of_the_conduction_band_bottom_percent": {"H 1s": 17, "O 2p": 3, "the rest": 79}, "shares_of_the_highest_filled_state_percent": {"O 2p": 99, "the rest": 1}, "shares_of_the_lowest_empty_state_percent": {"H 1s": 17, "O 2p": 2, "the rest": 81}}, "structure": {"cell": {"a": 5.687, "b": 7.201, "c": 7.171, "beta": 113.2}, "sites": [["Na", "2e", 0.37, 0.25, 0.8051], ["Mg", "2a", 0, 0, 0], ["H", "4f", 0.3006, 0.5942, 0.3748], ["H", "4f", 0.4277, 0.0708, 0.3071], ["S", "2e", 0.8518, 0.25, 0.3072], ["O", "2e", 0.1123, 0.25, 0.4599], ["O", "2e", 0.6636, 0.25, 0.4077], ["O", "4f", 0.2019, 0.5825, 0.8245], ["O", "4f", 0.33, 0.5441, 0.2595], ["F", "2e", 0.118, 0.25, 0.9823]], "relaxed_in": "r²SCAN", "starting_structure": "a measured one from the Crystallography Open Database"}, "ground_state": {"method": "r²SCAN", "program": "our DFT code", "energy_above_hull_meV_per_atom": 0, "magnetic_order": "none"}, "notes_on_the_results": {"notes": ["The rest of the states lies in shells that aren't named, such as most elements' outer s, or in no orbital, as between the atoms. At the conduction-band bottom it is so large that the named shells are a poor description. Most metals' empty p shells aren't projected on, so their neighbours' counts and shares take in part of that weight."]}, "run_times": {"this_property": ["Our DFT code, r²SCAN single point with density of states (28 atoms, 80 k-points, 792-point k-mesh for the density of states): 37 s on 16 vCPUs (AMD EPYC)."]}}